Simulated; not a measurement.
{"property": "binding energies and charge levels of a defect pair", "host": "rock-salt MgO", "formula": "MgO", "space_group": "Fm-3m", "defect": "F on a site of O next to F on a site of O", "symbol": "F_O–F_O", "method": "The defects' values and the gaps are calculated by DFT, and not measured. The main ones are the hybrid HSE06's, with PBE0's and r²SCAN's beside them where those were obtained. The program is the DFT code, a plane-wave PAW code, at 420 eV, with one mean-value k-point in each supercell. In every functional the cell is held at r²SCAN's lattice, and the host's sites and the distances between them are r²SCAN's. At each charge r²SCAN relaxed many starts in the small cell (sites, bonds made or broken, spins and random moves), and the best of those in the main cell. HSE06 then relaxed the best few at the charges that might be stable, with further starts where a carrier might settle on one atom. PBE0, whose gap is wider, relaxed HSE06's lowest states again. Charged cells have Kumagai and Oba's correction (Phys. Rev. B 89, 195205), by our own code, with the static permittivity. Band edges are the perfect crystal's in the same functional, a hybrid's from a coarse mesh plus r²SCAN's change to a fine one, and they aren't shifted to the measured gap. As a check of the size, r²SCAN's lowest structures were relaxed again in the large cell. There is no spin–orbit coupling, dispersion term or vibrational energy. Each run's spin is collinear and fixed. Open shells with no net spin were tried only on dangling bonds in a covalent crystal, or where some moments had turned over by themselves. Holes on separate anions were mostly tried only with parallel spins, so their net spin is undecided.", "known_error": "Against 60 measured levels of pairs, most of them in Si and none a deep one in an oxide, this method's HSE06 missed by 0.09 eV on average and by at most 0.42, so close levels or spins may be in the wrong order, and 14 of the 60 came out metastable or at or beyond a band's edge. Against 18 measured binding energies HSE06 missed by 0.21 eV on average and by at most 0.74, nearly always binding too strongly. Other functionals' values weren't checked against measurements. Levels in wide-gap oxides and nitrides are probably less sure, since they move with the share of exact exchange. The large cell moved about 95% of r²SCAN's levels and bindings by 0.09 eV or less, though it tends to move a layered host's further. Searching 61 defects again, with three times the random moves, found a lower state in HSE06 for 5 of them, by 0.2 to 0.5 eV, and at 7 of 183 stable charges.", "definitions": "The two parts are nearest neighbours of their kinds of site, and an interstitial lies beside its partner or on an atom beside it. A binding energy is the separate parts' energy less the pair's, so it's positive where they attract. At a fixed charge the parts share it in the cheapest way that their counted states allow, which may leave a hole (h⁺) or an electron (e⁻) to the crystal. At a given Fermi level each has its own stable charge, and electrons come and go at that level. A neutral defect is the lowest of its neutral state and its charged ones with their carriers given to the crystal, at the band's edge or self-trapped. Each charge has the lowest sites, shape and spin that were found for it, so a level may join states on unlike sites. Levels are thermodynamic. Stable charges, structures and unlabelled values are HSE06's. A level at or just beyond an edge is of a localised state, and may lie inside the real gap, above all where HSE06's is too narrow. Another functional's values are for the same charges, from its own valence band, and may lie outside its own gap. They're left out where no such state was obtained in it, or its lowest isn't counted. A state isn't counted if a carrier has over 30% of its weight spread on the far half of the atoms, so shallow, hydrogen-like levels are missing, and such a donor or acceptor shows as charged across the gap. Nor is one in which the host breaks down at an extreme charge, by joining its anions with more holes than the parts bring or by further atoms leaving their sites, though most that have a milder charge's shape do count, as do most pairs with v_O at +2. Such states weren't searched in full. A state's energy is its cell's less the perfect cell's, with its electrons exchanged at the valence band's top and no reservoir for its atoms. Its nearest atoms are in Å from its middle. An atom's moment is the spin in its share of the cell, which can be a neighbour's dangling bond's. A small v is a vacancy.", "notes_with_values_in_HSE06_unless_they_name_another_method": [], "band_gap_eV": {"HSE06": 6.54, "PBE0": 7.28, "r2SCAN": 5.68}, "binding_energies": {"at_fixed_charge": [{"reaction": "F_O(+1) + F_O(+1) → F_O–F_O(+2)", "binding_eV": {"HSE06": -0.45, "PBE0": -0.45, "r2SCAN": -0.45, "r2SCAN_in_the_large_cell": -0.44}}, {"reaction": "F_O(+1) + F_O(+1) + 2 e⁻ → F_O–F_O(0)", "binding_eV": {"HSE06": 0.66}}], "by_fermi_level_in_HSE06": [{"fermi_level": "the valence band's top", "reaction": "F_O(+1) + F_O(+1) → F_O–F_O(+2)", "binding_eV": {"HSE06": -0.45}}, {"fermi_level": "mid-gap", "reaction": "F_O(+1) + F_O(+1) → F_O–F_O(+2)", "binding_eV": {"HSE06": -0.45}}, {"fermi_level": "the conduction band's bottom", "reaction": "F_O(+1) + F_O(+1) + 2 e⁻ → F_O–F_O(0)", "binding_eV": {"HSE06": 0.66}}], "between_neutral_defects_in_HSE06": {"binding_eV": {"HSE06": 0.66}, "with_their_carriers_in_the_crystal": ["F_O(+1)"]}, "further_apart_in_r2SCAN": {"charge": 2, "about": "Some pairings beyond nearest neighbours, on the nearest pair's kinds of site, each relaxed once at its spin, with no search. A negative energy means that it's bound more strongly.", "pairings": [{"sites_apart_Å": 4.21, "energy_above_the_nearest_pair_eV": {"r2SCAN": -0.04}}]}}, "stable_charges_in_HSE06": [2, 0], "charge_transition_levels": [{"transition": "(+2/0)", "above_valence_band_eV": {"HSE06": 5.99, "PBE0": 6.37, "r2SCAN": 5.28, "r2SCAN_in_the_large_cell": 5.3}, "below_conduction_band_in_HSE06_eV": 0.55}], "levels_of_metastable_charges_between": [{"transition": "(+2/+1)", "above_valence_band_eV": {"HSE06": 6.01, "PBE0": 6.39, "r2SCAN": 5.25, "r2SCAN_in_the_large_cell": 5.27}, "below_conduction_band_in_HSE06_eV": 0.53}, {"transition": "(+1/0)", "above_valence_band_eV": {"HSE06": 5.97, "PBE0": 6.35, "r2SCAN": 5.32, "r2SCAN_in_the_large_cell": 5.32}, "below_conduction_band_in_HSE06_eV": 0.57}], "parts_alone": {"F_O": {"stable_charges_in_HSE06": [1], "charge_transition_levels": [], "levels_at_or_just_beyond_an_edge_in_HSE06": [{"transition": "(+1/-1)", "above_valence_band_eV": {"HSE06": 6.85, "PBE0": 7.25, "r2SCAN": 6.15, "r2SCAN_in_the_large_cell": 6.15}, "below_conduction_band_in_HSE06_eV": -0.31, "below_conduction_band_in_PBE0_eV": 0.03}]}}, "states": [{"method": "HSE06", "charge": 2, "stable_for_fermi_levels_eV": [0.0, 5.99], "net_spin_μB": 0, "structure": "One F lies on a 6-fold site of O, with 6 Mg at 2.18 to 2.26 Å. One F lies on a 6-fold site of O, with 6 Mg at 2.17 to 2.27 Å. Those two atoms are 2.86 Å apart.", "energy_eV": {"HSE06": -487.746}, "of_which_Kumagai_Oba_correction_eV": 0.734, "nearest_atoms": ["F 1.01 0.00 -1.01", "F -1.01 0.00 1.01", "Mg -1.16 0.00 -1.16", "Mg 1.16 0.00 1.17", "Mg -1.05 -2.21 1.05", "Mg 1.05 -2.21 -1.05", "Mg -1.05 2.21 1.05", "Mg 1.05 2.21 -1.05", "Mg -3.27 0.00 1.06", "Mg 3.27 0.00 -1.05", "Mg 1.06 0.00 -3.27", "Mg -1.06 0.00 3.28", "O -1.02 2.05 -1.02", "O -1.03 -2.05 -1.02", "O 1.03 -2.05 1.03", "O 1.03 2.05 1.03"]}, {"method": "HSE06", "charge": 1, "stable_for_fermi_levels_eV": null, "net_spin_μB": 1, "structure": "One F lies 0.35 Å from a 6-fold site of O, with 6 Mg at 2.00 to 2.44 Å. One F lies 0.35 Å from a 6-fold site of O, with 6 Mg at 2.00 to 2.44 Å. Those two atoms are 3.67 Å apart. Its largest moments, in μB, are 0.19 on Mg, 0.19 on Mg, 0.11 on F and 0.11 on F.", "energy_eV": {"HSE06": -481.738}, "of_which_Kumagai_Oba_correction_eV": 0.195}, {"method": "HSE06", "charge": 0, "stable_for_fermi_levels_eV": [5.99, 6.54], "net_spin_μB": 0, "structure": "One F lies 0.54 Å from a 6-fold site of O, with 4 Mg at 1.92 to 2.34 Å. One F lies 0.54 Å from a 6-fold site of O, with 4 Mg at 1.92 to 2.32 Å. Those two atoms are 4.02 Å apart.", "energy_eV": {"HSE06": -475.772}, "of_which_Kumagai_Oba_correction_eV": 0, "nearest_atoms": ["F 1.42 1.42 -0.01", "F -1.42 -1.42 0.01", "Mg -3.30 -1.08 0.12", "Mg 3.31 1.08 0.12", "Mg 1.08 3.30 0.12", "Mg -1.07 -3.30 0.13", "Mg 1.05 1.04 -2.02", "Mg -1.03 -1.04 -2.01", "Mg -1.01 -1.02 2.26", "Mg 1.02 1.01 2.26", "Mg -1.08 1.08 0.15", "Mg 1.09 -1.08 0.16", "O -3.22 -3.22 0.13", "O 3.22 3.22 0.13", "O 3.18 1.05 -1.99", "O 1.06 3.18 -1.99", "O -3.17 -1.05 -1.99", "O -1.05 -3.18 -1.98", "O -3.16 -1.06 2.21", "O -1.05 -3.16 2.22", "O 1.05 3.16 2.22", "O 3.16 1.05 2.22"], "next_state_found": {"method": "HSE06", "higher_by_eV": {"HSE06": 0.16}, "net_spin_μB": 0, "structure": "One F lies between the sites, with 4 Mg at 1.84 to 2.27 Å, 1 F at 2.09 Å and 2 O at 2.33 Å. One F lies 0.72 Å from a 6-fold site of O, with 3 Mg at 1.89 to 1.94 Å and 1 F at 2.09 Å. A 6-fold site of O is empty, 1.81 Å from the F and 3.61 Å from the F. Those two atoms are 2.09 Å apart."}}], "search": {"charges_tried": [-2, -1, 0, 1, 2], "r2SCAN_relaxations_in_the_small_cell": 233, "r2SCAN_relaxations_in_the_main_cell": 27, "HSE06_relaxations": 8}, "host_crystal": {"lattice": "relaxed in r²SCAN", "primitive_cell_Å": ["2.1022 -2.1022 0.0000", "-2.1022 0.0000 -2.1022", "2.1022 2.1022 0.0000"], "atoms_Å": ["Mg 0.0000 0.0000 0.0000", "O 2.1022 0.0000 0.0000"], "static_permittivity_in_r2SCAN_xx_yy_zz": [9.8, 9.8, 9.8], "supercells": {"small": {"atoms": 78, "nearest_image_Å": 9.9}, "main": {"atoms": 160, "nearest_image_Å": 12.6, "matrix": [[1, 4, 5], [-1, -2, 3], [3, -2, -1]], "k_point": [0.23, -0.23, -0.25]}, "large": {"atoms": 350, "nearest_image_Å": 16}}}, "run_times": ["search of many r²SCAN relaxations, four at a time, in the small cell, 7 runs (78 atoms): 480 to 1,103 s each on 16 vCPUs (AMD EPYC).", "r²SCAN relaxation, in the main cell, 29 runs: 43 to 175 s each on 8 vCPUs (AMD EPYC).", "HSE06 band edges, in the primitive cell (2 atoms): 10 s on 32 vCPUs (AMD EPYC).", "r²SCAN band edges, in the primitive cell, 2 runs (2 atoms): 6 to 21 s each on 32 vCPUs (AMD EPYC).", "HSE06 relaxation, in the main cell, 9 runs: 5 to 8 s each on one H100.", "r²SCAN relaxation, in the large cell, 4 runs: 5 to 9 s each on one H100.", "PBE0 relaxation, in the main cell, 4 runs: 5 to 7 s each on one H100.", "PBE0 band edges, in the primitive cell (2 atoms): 7 s on 32 vCPUs (AMD EPYC)."]}